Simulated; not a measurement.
{"formula": "CaLaCuSeS2", "space_group": "Cmcm", "property": "effective masses", "method": {"name": "r²SCAN without spin–orbit coupling or phonons, as the bare bands' conductivity masses, averaged over each edge's carriers at 300 K", "program": "The DFT code and BoltzTraP2 26.3.1", "known_error": "In our tests against HSE06 with spin–orbit coupling, r²SCAN's mean masses were 8% off for the electrons of 12 semiconductors and 13% off for the holes of nine, which were mostly too light."}, "notes": ["A carrier's mass is the harmonic mean over directions.", "The distance to the next band is the least at one k-point, among the states within 0.1 eV of the edge.", "Coordinates of k are in the reciprocal axes of the conventional cell.", "The remaining notes are on the crystal's structure and ground state.", "r²SCAN puts Cu's and Ag's filled d levels too high, so such a compound's gap is typically 0.6 to 1.1 eV too narrow, and can close."], "caution": "Some of these results are doubtful; see the notes after them.", "values": {"electron_mass_mₑ": 0.87, "electron_masses_by_direction_mₑ": {"along a": 0.48, "along c": 1.2, "along b": 2.0}, "electron_density_of_states_mass_mₑ": 1.2, "effective_density_of_conduction_states_at_300_K_per_cm3": 3.2e+19, "conduction_bottom_at": "zone-boundary point k = (0, 1, 0)", "distance_to_the_next_conduction_band_eV": 0.26, "hole_mass_mₑ": 1.6, "hole_masses_by_direction_mₑ": {"along a": 0.73, "along c": 2.2, "along b": 15}, "hole_density_of_states_mass_mₑ": 4.0, "effective_density_of_valence_states_at_300_K_per_cm3": 2e+20, "valence_top_at": "Γ", "distance_to_the_next_valence_band_eV": 0.0}, "structure": {"cell": {"a": 3.995, "b": 12.838, "c": 11.2}, "sites": [["Ca", "4c", 0, 0.2326, 0.25], ["La", "4a", 0, 0, 0], ["Cu", "4c", 0, 0.5244, 0.25], ["Se", "4c", 0, 0.9072, 0.25], ["S", "8f", 0, 0.3611, 0.5911]], "relaxed_in": "r²SCAN", "starting_structure": "a calculated one from the Open Quantum Materials Database"}, "ground_state": {"method": "r²SCAN", "program": "dft", "energy_above_hull_meV_per_atom": 69, "magnetic_order": "none"}, "notes_on_the_results": {"notes": ["The valence band comes within 0.02 eV of its top at the zone-boundary point k = (0, 1, 0) too.", "HSE06 puts a band edge in another valley, so the masses may differ from these."]}, "run_times": {"this_property": ["r²SCAN single point with band energies, 2 runs (12 atoms, 40 k-points): 11 s (bands at 1 k-point) and 18 s (bands at 50 k-points) on 4 vCPUs (AMD EPYC).", "r²SCAN single point with band energies, 5 runs (12 atoms, 40 k-points): from 13 s (bands at 63 k-points) to 18 s (bands at 320 k-points) on 16 vCPUs (AMD EPYC), summing to 81 s.", "BoltzTraP2, band interpolation and Boltzmann transport (12 atoms, 7 bands, 470 irreducible k-points): 16 s on 4 vCPUs (AMD EPYC).", "Together these used 25 vCPU-minutes."]}}